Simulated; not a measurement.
{"material": "Pm-3m PrCd(111) on C2/m Pt₃Si(110)", "family": "joints between two conductors", "design": {"substrate": "Pt3Si", "film": "PrCd", "fit": 1}, "method": "One abrupt interface between two stoichiometric slabs in vacuum, at 0 K, with the film strained to the substrate. Indices are on the axes of each space group's standard setting. Each crystal was relaxed beforehand in r²SCAN+rVV10 in VASP. The learned potential PET-MAD ranked its faces and endings, and with D3 chose the arrangement, and but for magnetic metals and some other magnets set the film's thinning and inner displacements and each slab's far face, which DFT holds as they are. r²SCAN+rVV10 in our DFT code (PAW, 480 eV, dipole correction) relaxed up to 6 Å on each side of the interface, and the same atoms of each slab alone, for up to three pairs of endings. The values are those of the pair with the highest work of separation less the cost of its two cuts, which is the potential's less what the bare slabs gain in DFT.", "check_against_measurements": {"summary": "The works were compared with published values for 30 pairs. The 6 pairs of solid elements, whose values rest on estimated surface energies, were 0.27 J/m² off (root mean square), but the 24 of a metal on a carbide, nitride or boride, mostly measured as liquid drops and then raised by 28% (the median by which the solid metals' calculated surface energies exceed their liquids' measured surface tensions), were 1.3 J/m² too high on average, and their differences hardly beat predicting none (1.15 against 1.26 J/m²). The work functions of 41 faces, nearly all of elements, were 0.31 eV off, and 0.11 eV too low on average. Works between other compounds, and the distance, are unchecked. About a fifth of the library was added after this comparison: most of its magnets, ordered alloys and semimetals, every crystal of over 24 atoms, and those with Pr, Nd or a noble gas.", "properties": {"work of separation": {"bar": "missed, with an error in a change of 1.18 J/m², against a bar of 0.45 and 1.44 for predicting no change", "least_change_taken_as_resolved": "1.45 J/m²"}, "contact potential": {"bar": "missed, with an error in a change of 0.41 eV, against a bar of 0.30 and 0.82 for predicting no change", "least_change_taken_as_resolved": "0.45 eV"}}}, "warnings": ["The 4f electrons of Pr are held in the core, as for a trivalent atom, by pslibrary's PAW files with an added f projector that was set by agreement with VASP.", "Nothing tests whether the two crystals would react, or whether this interface could be grown. Other faces, endings or oxygen contents can give very different values."], "caution": "Some of these results are doubtful; see the notes after them.", "substrate": {"formula": "Pt3Si", "space_group": "C2/m", "lattice_lengths_A": [7.682, 7.844, 5.382], "face": "(110)", "cells_in_the_ending": 1, "outer_planes_before_relaxing": "Pt, Pt₂Si at 0.4 Å, Pt₂Si at 2.4 Å, Pt at 2.9 Å", "bare_work_function_eV": 5.5}, "film": {"formula": "PrCd", "space_group": "Pm-3m", "lattice_lengths_A": [3.85, 3.85, 3.85], "face": "(111)", "cells_in_the_ending": 1, "outer_planes_before_relaxing": "Pr, Cd at 1.1 Å, Pr at 2.2 Å", "note": "The lattice lengths are the unstrained crystal's, and the bare levels the strained film's.", "bare_work_function_eV": 2.57}, "fit": "1 cell of PrCd(111) on 1 of Pt₃Si(110), with [1-10] along [001], in 26.0 Å² and 36 atoms; the film is strained by +2.5% and −1.3% in the plane and −0.4% along its normal", "values": {"work_of_separation_J_per_m2": 3.94, "shortest_distance_across_A": 2.72, "contact_potential_eV": -2.93}, "standard_errors": {}, "definitions": {"work_of_separation_J_per_m2": "The energy to part the interface into two relaxed slabs, with the film still strained.", "shortest_distance_across_A": "The shortest distance between an atom of the substrate and one of the film.", "contact_potential_eV": "The film's work function less the substrate's, on the bare faces that join."}, "search": ["the learned potential PET-MAD, with D3's dispersion, relaxed 64 placings of 4 pairs of endings, and has a work of separation of 4.20 J/m² for this one", "Pt₃Si ends, before relaxing and in one cell of its face, in Pt, Pt₂Si at 0.4 Å, Pt₂Si at 2.4 Å, Pt at 2.9 Å", "PrCd ends, before relaxing and in one cell of its face, in Pr, Cd at 1.1 Å, Pr at 2.2 Å", "the potential has no spin, and was given La in place of Pr"], "other_endings": ["in the same DFT with PrCd ending in Cd, Pr at 1.1 Å, Cd at 2.2 Å, which ranks 0.83 J/m² behind: contact potential −1.82 eV and work of separation 3.13 J/m² (its joined cell's furthest atom, of Cd, moved 0.50 Å)", "in the same DFT with Pt₃Si ending in Pt₂Si, Pt at 0.5 Å, Pt at 2.1 Å, Pt₂Si at 2.6 Å, which ranks 0.84 J/m² behind: contact potential −2.94 eV and work of separation 3.15 J/m² (its joined cell's furthest atom, of Pr, moved 0.48 Å)"], "bonding": "shortest distance across 2.72 Å (Pr–Pt, the film's atom first); contacts within 1.17 times their covalent radii and 0.7 Å of both atoms' shortest: Pr–Pt 30.8 per nm² at 2.72–3.61 Å, Cd–Pt 3.9 per nm² at 2.94 Å, Pr–Si 7.7 per nm² at 3.18–3.25 Å", "structure": {"cell_A": [[5.382, 0.0, 0.0], [-2.621, 4.823, 0.0], [0.0, 0.0, 40.32]], "symbols": "Pt Pt Pt Si Si Pt Pt Pt Pt Pt Pt Si Si Pt Pt Pt Pt Pt Pt Si Si Pt Pt Pt Cd Pr Cd Pr Cd Pr Cd Pr Cd Pr Cd Pr", "substrate_atoms": 24, "positions_from_the_learned_potential_A": [[0.37, 1.3, 7.38], [3.02, 1.97, 7.56], [1.14, 4.1, 7.62], [-1.21, 4.05, 7.56], [1.81, 2.64, 9.51], [-0.51, 2.69, 9.63], [-2.44, 4.76, 9.71], [2.88, 0.55, 10.09], [2.89, 2.87, 11.73], [0.21, 3.46, 12.15], [0.95, 0.78, 12.2], [3.99, 0.77, 12.21], [-0.95, 4.21, 14.15], [2.09, 4.2, 14.16], [2.83, 1.53, 14.22], [0.14, 2.09, 14.63], [0.15, 4.43, 16.26], [0.08, 0.11, 16.72], [3.64, 2.3, 16.85], [1.29, 2.29, 16.72], [4.18, 0.7, 18.62], [1.85, 0.93, 18.7], [0.48, 3.36, 18.75], [0.03, 1.4, 20.58], [0.12, 1.97, 32.94], [2.81, 0.3, 32.09], [2.87, 3.49, 31.16], [0.16, 1.86, 29.79], [2.84, 0.23, 28.76], [2.9, 3.42, 27.58], [0.19, 1.81, 26.48], [2.88, 0.15, 25.3], [2.96, 3.34, 24.23], [0.29, 1.72, 23.2], [2.99, 0.16, 21.68], [3.1, 3.28, 20.26]], "relaxed_positions_A": [[0.37, 1.3, 7.38], [3.02, 1.97, 7.56], [1.14, 4.1, 7.62], [-1.21, 4.05, 7.56], [1.81, 2.64, 9.51], [-0.51, 2.69, 9.63], [-2.44, 4.76, 9.71], [2.88, 0.55, 10.09], [2.89, 2.87, 11.73], [0.21, 3.46, 12.15], [0.95, 0.78, 12.2], [3.99, 0.77, 12.21], [-0.95, 4.21, 14.15], [2.09, 4.2, 14.16], [2.83, 1.53, 14.22], [0.14, 2.08, 14.65], [0.15, 4.43, 16.25], [0.08, 0.07, 16.74], [3.66, 2.25, 16.87], [1.3, 2.29, 16.72], [4.18, 0.65, 18.64], [1.84, 0.91, 18.68], [0.44, 3.34, 18.76], [0.03, 1.36, 20.55], [0.14, 1.98, 32.94], [2.83, 0.32, 32.09], [2.88, 3.5, 31.16], [0.18, 1.88, 29.79], [2.86, 0.24, 28.77], [2.92, 3.43, 27.58], [0.21, 1.82, 26.48], [2.9, 0.17, 25.38], [2.93, 3.34, 24.28], [0.25, 1.71, 23.24], [3.02, 0.15, 21.75], [3.09, 3.24, 20.29]], "largest_force_eV_per_A": 0.032}, "notes_on_the_results": {"warnings": ["The joined cell has rearranged, moving an atom of Pt in Pt₃Si by 2.9 Å, and another search could end elsewhere."]}, "run_times": ["structure search with the learned potential PET-MAD and D3 (36 atoms): 148 s on 16 vCPUs (AMD EPYC).", "r²SCAN+rVV10 relaxation of a slab in our DFT code, 7 runs (12 to 36 atoms): 21 to 158 s each on 16 vCPUs (AMD EPYC, Intel Xeon).", "r²SCAN+rVV10 single point of a slab in our DFT code, 7 runs (12 to 36 atoms): 14 to 98 s each on 16 vCPUs (AMD EPYC, Intel Xeon)."]}